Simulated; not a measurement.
{"formula": "CaPdCuP2", "space_group": "I-4m2", "property": "Bader charges", "method": {"name": "r²SCAN, with Bader's analysis of the density", "program": "our DFT code", "known_error": "In our tests on over 100 crystals, our DFT code's and VASP's mean charges of an element differed by 0.01 e in the median, and by about 0.3 e at most, in perchlorates, where our DFT code's match a calculation with all the electrons."}, "notes": ["A Bader charge is not an oxidation state: in a salt it's usually smaller, and in an alloy it also counts how the atoms share the space.", "Our own script averages the atoms' charges, and gives any maximum of the density on a bond between two like atoms of a non-metal or metalloid to those atoms.", "Electrons between the atoms, as in an electride, count as an atom's unless the density has a maximum there."], "structure": {"cell": {"a": 4.043, "c": 9.82}, "sites": [["Ca", "2a", 0, 0, 0], ["Pd", "2c", 0, 0.5, 0.25], ["Cu", "2d", 0, 0.5, 0.75], ["P", "4e", 0, 0, 0.3872]], "relaxed_in": "r²SCAN", "starting_structure": "a calculated one from the Alexandria database"}, "values": {"mean_charges_e": {"Ca": 1.42, "Pd": -0.33, "Cu": 0.24, "P": -0.66}, "mean_basin_volumes_Å3": {"Ca": 12.7, "Pd": 17.8, "Cu": 12.7, "P": 18.5}}, "ground_state": {"method": "r²SCAN", "program": "our DFT code", "energy_above_hull_meV_per_atom": 5, "magnetic_order": "none"}, "run_times": {"this_property": ["Our DFT code, r²SCAN single point with Bader charges (5 atoms, 1,125 k-points): 16 s on 4 vCPUs (AMD EPYC)."]}}